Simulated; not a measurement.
{"material": "amorphous SiO₂/largely crystalline HfO₂ with an oxide layer of 75% Ta and 25% B", "family": "dipole layers between amorphous silica and largely crystalline hafnia", "design": {"dopant": "Ta", "codopant": "B", "share": 25}, "added_cations_1e14_per_cm2": {"B": 1.81, "Ta": 5.44}, "method": "Learned potentials made this structure. NEP89 quenched the two films, and PET-MAD relaxed them, and then, with every mass set to 25 u, melted the middle of the stack at 5000 K, held it at 3200 K for 4.5 ps, cooled it to 1400 K in 9 ps and then to 100 K, and relaxed it. r²SCAN at 500 eV (PAW, Γ point, dipole correction) then relaxed it for up to 12 steps, towards 0.12 eV/Å. Atoms tagged 0 stayed where the potentials put them, and those tagged 2 moved as one body. The undoped stacks' and crystalline oxides' values were calculated beforehand in the DFT code, with the same PAW files. A threshold shift is the vacuum step of a blank, which is the same stack with a layer of HfO₂, less this stack's.", "check_against_measurements": "This method missed its check: for six elements, differences between mean shifts were 0.32 V off, where 0.25 was allowed and predicting no change gives 0.44. That supports a large change's direction, and not its size. The other quantities are unchecked.", "limits": "There is no silicon channel, gate metal or fixed charge, and the layer was put at the interface by hand. The potentials have no explicit long-range electrostatics. PET-MAD's energies favour large dipoles more than r²SCAN's do, so it probably exaggerates differences between layers. The slab's free faces can set its gap. The melt's height is fixed by an assumed volume for each oxide, which the added thickness mostly repeats.", "note": "This is one small glass. Its step scatters from glass to glass by 0.6 to 1.2 V, depending on the layer, so only the mean of many is a prediction. A state's shares are as the DFT code divides it among the atoms, and another division would give other shares.", "zero_of_the_shifts": "The blank only adds HfO₂ to HfO₂, which should shift nothing, yet its vacuum step lies 0.26 ± 0.05 V from that of the stack with no layer, for an unknown cause. So the zero of these shifts is unsure by about that much, and those from the blank were mostly more negative than the measured ones. This layer's mean shift is negative from the blank and positive from the stack with no layer, so the calculation doesn't show which way it moves a threshold.", "threshold_shift_of_all_cells_V": {"mean": -0.189, "standard_error": 0.071, "cells": 127, "mean_from_the_stack_with_no_layer": 0.075}, "r2SCAN": {"vacuum_step_hafnia_less_silica_eV": -1.01, "slab_gap_eV": 4.044, "highest_filled_state_shares": {"O": 0.96, "Si": 0.0, "Hf": 0.04, "Ta": 0.0, "B": 0.0}, "lowest_empty_state_shares": {"O": 0.33, "Si": 0.01, "Hf": 0.02, "Ta": 0.64, "B": 0.0}, "threshold_shift_V": -0.378, "largest_force_left_eV_per_angstrom": 0.067, "dopants": {"B": {"effective_coordination_number": 2.99, "oxygen_bond_angstrom": 1.377, "share_of_its_oxygens_on_Si": 0.5, "share_of_its_oxygens_on_Hf": 0.33}, "Ta": {"effective_coordination_number": 4.84, "oxygen_bond_angstrom": 1.921, "share_of_its_oxygens_on_Si": 0.25, "share_of_its_oxygens_on_Hf": 0.54}}, "Si_O_Si_bridges": 43, "oxygens_on_one_Si": 10, "O_O_bonds": 0}, "structure_from_the_learned_potentials": {"cell_angstrom": [10.5, 10.5, 30.0], "elements": "O O O Si O O Si Si O O O O O O Si O O Si Si O O O Si O O Si Si Si Si O O O Si Si O O O O O O O O O Si O Si O O O O O O Si Si Si O Si O Si O Si O O Si O Si Si O O O O O O O Hf O O O Hf O O O Hf O O O O Hf Hf Hf O Hf Hf Hf O Hf Hf O Hf O Hf Hf O O O Hf Hf O O O O O Hf O O O Hf O O O Hf Hf O Hf O Hf Hf O O O O O O O O O Hf O O O O O O O O Ta O O Ta O O O O O Ta O O O O Ta O B O Ta O O O O Ta B", "tags": "00101011101100111000011000001111010101111000110011001100011111110000110021212221121112122211212111211121221221111212221222212111111222112222121211111111111111111111111111", "positions_angstrom": [[1.993, 1.491, 9.076], [4.124, 2.274, 7.679], [2.455, 8.742, 12.738], [9.264, 4.665, 6.155], [8.889, 8.869, 10.22], [5.684, 2.677, 5.648], [4.862, 9.963, 9.735], [2.64, 3.792, 11.546], [8.233, 0.968, 10.26], [8.797, 4.752, 7.71], [7.38, 7.901, 12.25], [0.503, 5.73, 9.795], [2.145, 7.383, 8.139], [10.11, 0.345, 8.832], [6.936, 6.377, 12.751], [10.077, 9.668, 12.318], [3.324, 3.47, 10.088], [0.971, 0.713, 8.069], [4.201, 2.12, 6.074], [4.209, 0.537, 5.711], [8.827, 8.846, 6.165], [1.455, 2.68, 11.77], [8.742, 10.241, 9.372], [0.707, 1.694, 6.786], [6.186, 9.282, 6.144], [2.077, 8.446, 6.907], [9.853, 7.606, 6.474], [4.667, 9.713, 6.532], [6.997, 1.182, 11.254], [5.039, 9.217, 12.578], [6.723, 2.729, 11.646], [6.634, 4.512, 9.549], [0.854, 7.152, 9.104], [7.397, 4.016, 10.946], [7.365, 2.613, 7.779], [7.048, 6.151, 14.301], [4.688, 10.034, 8.121], [3.481, 10.033, 10.643], [1.012, 7.652, 14.647], [0.874, 8.309, 10.256], [3.246, 8.994, 15.223], [10.065, 7.369, 8.101], [2.804, 2.816, 5.5], [7.881, 3.848, 8.696], [5.705, 0.668, 10.437], [9.214, 0.425, 12.887], [1.689, 9.894, 7.511], [1.978, 3.761, 7.777], [7.672, 5.168, 11.992], [5.435, 6.584, 12.05], [3.549, 8.567, 6.231], [7.71, 10.076, 8.168], [2.517, 7.942, 14.157], [0.402, 5.558, 11.424], [2.926, 2.761, 8.646], [8.186, 3.61, 5.482], [1.425, 3.113, 6.392], [5.637, 8.572, 10.131], [10.082, 8.429, 11.263], [9.229, 0.301, 14.513], [5.844, 8.132, 11.679], [10.176, 4.226, 12.042], [7.593, 0.419, 12.57], [3.557, 9.83, 12.26], [9.304, 6.249, 5.738], [7.235, 2.443, 6.156], [7.643, 9.903, 6.557], [7.726, 0.898, 5.866], [8.709, 3.523, 10.06], [1.99, 5.289, 11.72], [0.268, 4.088, 5.822], [0.856, 7.983, 5.923], [8.34, 4.781, 24.466], [9.754, 8.482, 20.846], [1.796, 3.028, 24.09], [2.857, 3.373, 15.865], [8.338, 1.282, 24.461], [0.324, 10.029, 22.704], [9.711, 8.278, 22.991], [3.664, 1.258, 20.921], [1.83, 8.273, 20.731], [0.322, 3.03, 22.702], [5.539, 8.37, 18.961], [7.478, 0.81, 16.923], [6.977, 4.354, 20.15], [3.047, 10.036, 22.506], [3.629, 7.564, 18.426], [1.796, 10.029, 24.092], [1.797, 6.528, 24.085], [7.047, 6.529, 24.093], [0.067, 7.725, 17.27], [3.161, 3.131, 20.338], [4.463, 8.281, 22.988], [3.095, 9.911, 20.318], [3.091, 8.281, 24.458], [8.378, 10.017, 20.297], [7.661, 6.309, 20.533], [3.665, 5.27, 18.304], [7.043, 3.028, 24.09], [6.794, 8.475, 17.465], [8.349, 2.815, 20.342], [0.079, 4.904, 19.311], [0.648, 1.28, 24.518], [4.304, 8.283, 20.83], [3.091, 4.778, 24.456], [9.71, 1.279, 22.99], [6.949, 4.704, 15.665], [5.899, 8.283, 24.518], [5.572, 3.028, 22.7], [1.53, 9.957, 18.974], [9.467, 1.185, 20.915], [2.56, 6.442, 16.539], [5.815, 1.401, 18.024], [3.049, 6.531, 22.502], [0.72, 4.608, 17.276], [5.575, 6.531, 22.704], [4.458, 1.278, 22.99], [0.65, 4.782, 24.516], [3.586, 3.767, 12.891], [8.298, 10.03, 22.507], [7.046, 10.029, 24.09], [9.708, 4.78, 22.991], [8.341, 8.279, 24.464], [5.628, 4.624, 18.641], [0.65, 8.276, 24.516], [2.908, 6.517, 20.345], [8.45, 7.392, 17.338], [7.191, 1.201, 19.63], [9.336, 4.827, 20.945], [9.556, 3.242, 18.916], [9.208, 9.301, 18.599], [8.297, 6.529, 22.508], [0.325, 6.529, 22.696], [5.898, 4.779, 24.515], [2.024, 2.514, 18.686], [6.411, 3.279, 17.284], [4.462, 4.779, 22.986], [5.897, 1.279, 24.516], [3.044, 3.025, 22.503], [3.089, 1.281, 24.466], [1.212, 6.638, 19.136], [8.294, 3.033, 22.506], [8.988, 6.445, 19.027], [5.577, 10.03, 22.697], [5.887, 6.456, 19.563], [1.46, 2.816, 16.98], [9.2, 6.083, 15.894], [7.953, 3.07, 14.955], [0.611, 6.259, 15.912], [9.843, 1.885, 12.512], [4.739, 2.806, 19.073], [1.698, 4.622, 20.458], [4.227, 4.808, 20.863], [10.199, 2.143, 16.566], [8.649, 1.578, 15.77], [1.903, 0.998, 16.063], [4.704, 10.246, 18.925], [3.393, 6.598, 14.01], [7.087, 8.449, 20.363], [0.436, 8.458, 19.215], [3.436, 0.597, 13.319], [0.147, 2.924, 12.096], [6.959, 5.78, 17.317], [3.384, 0.355, 15.238], [5.012, 4.664, 15.233], [1.312, 4.996, 14.659], [4.785, 0.901, 16.263], [10.13, 6.919, 11.956], [3.297, 4.752, 14.5], [3.272, 6.439, 17.675]]}, "structure_after_r2SCAN": {"cell_angstrom": [10.5, 10.5, 30.0], "elements": "O O O Si O O Si Si O O O O O O Si O O Si Si O O O Si O O Si Si Si Si O O O Si Si O O O O O O O O O Si O Si O O O O O O Si Si Si O Si O Si O Si O O Si O Si Si O O O O O O O Hf O O O Hf O O O Hf O O O O Hf Hf Hf O Hf Hf Hf O Hf Hf O Hf O Hf Hf O O O Hf Hf O O O O O Hf O O O Hf O O O Hf Hf O Hf O Hf Hf O O O O O O O O O Hf O O O O O O O O Ta O O Ta O O O O O Ta O O O O Ta O B O Ta O O O O Ta B", "tags": "00101011101100111000011000001111010101111000110011001100011111110000110021212221121112122211212111211121221221111212221222212111111222112222121211111111111111111111111111", "positions_angstrom": [[1.993, 1.491, 9.076], [4.124, 2.274, 7.679], [2.472, 8.543, 12.73], [9.264, 4.665, 6.155], [8.878, 8.85, 10.214], [5.684, 2.677, 5.648], [4.854, 9.915, 9.742], [2.673, 3.769, 11.569], [8.216, 0.951, 10.251], [8.797, 4.752, 7.71], [7.371, 7.836, 12.31], [0.516, 5.727, 9.788], [2.145, 7.383, 8.139], [10.11, 0.345, 8.832], [6.922, 6.298, 12.771], [10.1, 9.67, 12.271], [3.334, 3.452, 10.093], [0.971, 0.713, 8.069], [4.201, 2.12, 6.074], [4.209, 0.537, 5.711], [8.827, 8.846, 6.165], [1.483, 2.66, 11.802], [8.745, 10.23, 9.37], [0.707, 1.694, 6.786], [6.186, 9.282, 6.144], [2.077, 8.446, 6.907], [9.853, 7.606, 6.474], [4.667, 9.713, 6.532], [6.979, 1.156, 11.244], [5.029, 9.12, 12.584], [6.706, 2.705, 11.624], [6.641, 4.511, 9.553], [0.854, 7.152, 9.104], [7.4, 3.989, 10.94], [7.365, 2.613, 7.779], [6.99, 5.983, 14.317], [4.688, 10.034, 8.121], [3.474, 9.939, 10.66], [1.11, 7.38, 14.704], [0.874, 8.316, 10.239], [3.295, 8.801, 15.196], [10.065, 7.369, 8.101], [2.804, 2.816, 5.5], [7.881, 3.848, 8.696], [5.68, 0.63, 10.447], [9.222, 0.414, 12.846], [1.689, 9.894, 7.511], [1.978, 3.761, 7.777], [7.702, 5.132, 11.988], [5.449, 6.503, 12.015], [3.549, 8.567, 6.231], [7.71, 10.076, 8.168], [2.577, 7.732, 14.145], [0.428, 5.54, 11.414], [2.926, 2.761, 8.646], [8.186, 3.61, 5.482], [1.425, 3.113, 6.392], [5.66, 8.534, 10.134], [10.084, 8.413, 11.246], [9.261, 0.219, 14.458], [5.855, 8.059, 11.678], [10.198, 4.208, 12.016], [7.594, 0.396, 12.552], [3.531, 9.696, 12.276], [9.304, 6.249, 5.738], [7.235, 2.443, 6.156], [7.643, 9.903, 6.557], [7.726, 0.898, 5.866], [8.709, 3.494, 10.051], [2.013, 5.266, 11.705], [0.268, 4.088, 5.822], [0.856, 7.983, 5.923], [8.502, 4.314, 24.462], [9.926, 8.039, 20.844], [1.958, 2.562, 24.086], [2.844, 3.0, 15.791], [8.5, 0.815, 24.458], [0.486, 9.563, 22.701], [9.872, 7.812, 22.987], [3.813, 0.814, 20.906], [2.006, 7.814, 20.729], [0.484, 2.564, 22.699], [5.679, 7.912, 18.947], [7.575, 0.419, 16.883], [7.158, 3.896, 20.121], [3.209, 9.569, 22.503], [3.802, 7.14, 18.304], [1.958, 9.562, 24.088], [1.958, 6.061, 24.082], [7.209, 6.062, 24.09], [0.246, 7.312, 17.301], [3.301, 2.686, 20.329], [4.624, 7.814, 22.984], [3.265, 9.467, 20.322], [3.252, 7.814, 24.454], [8.528, 9.57, 20.294], [7.814, 5.858, 20.532], [3.791, 4.849, 18.34], [7.205, 2.562, 24.087], [6.944, 8.117, 17.48], [8.542, 2.36, 20.327], [0.263, 4.477, 19.332], [0.81, 0.813, 24.514], [4.464, 7.824, 20.811], [3.253, 4.312, 24.452], [9.872, 0.812, 22.987], [6.998, 4.479, 15.635], [6.061, 7.816, 24.515], [5.734, 2.561, 22.696], [1.692, 9.533, 18.997], [9.64, 0.722, 20.907], [2.767, 5.911, 16.444], [5.957, 0.969, 18.022], [3.211, 6.064, 22.498], [0.788, 4.316, 17.248], [5.737, 6.064, 22.7], [4.62, 0.812, 22.987], [0.811, 4.315, 24.512], [3.629, 3.718, 12.9], [8.46, 9.563, 22.503], [7.208, 9.563, 24.086], [9.87, 4.313, 22.987], [8.503, 7.812, 24.46], [5.782, 4.185, 18.658], [0.812, 7.81, 24.513], [3.095, 6.05, 20.335], [8.595, 7.045, 17.385], [7.366, 0.757, 19.622], [9.504, 4.373, 20.938], [9.768, 2.793, 18.917], [9.362, 8.848, 18.604], [8.459, 6.063, 22.504], [0.487, 6.062, 22.693], [6.06, 4.312, 24.511], [2.087, 2.236, 18.689], [6.61, 2.882, 17.289], [4.623, 4.312, 22.982], [6.058, 0.812, 24.513], [3.206, 2.558, 22.499], [3.251, 0.814, 24.462], [1.402, 6.202, 19.126], [8.456, 2.566, 22.502], [9.149, 6.01, 19.032], [5.739, 9.564, 22.694], [6.013, 6.007, 19.597], [1.489, 2.478, 16.968], [9.271, 5.794, 15.84], [7.899, 2.852, 14.846], [0.668, 5.92, 15.896], [9.848, 1.872, 12.48], [4.872, 2.37, 19.05], [1.868, 4.222, 20.516], [4.403, 4.334, 20.851], [10.197, 1.998, 16.448], [8.613, 1.407, 15.748], [1.87, 0.638, 16.194], [4.879, 9.801, 18.944], [3.467, 6.398, 13.998], [7.257, 7.985, 20.345], [0.621, 8.019, 19.238], [3.367, 0.432, 13.358], [0.17, 2.907, 12.092], [7.097, 5.428, 17.349], [3.376, 0.158, 15.28], [5.05, 4.385, 15.362], [1.351, 4.713, 14.597], [4.817, 0.59, 16.309], [10.154, 6.907, 11.94], [3.345, 4.58, 14.599], [3.436, 5.981, 17.623]]}, "run_times": ["melt and quench of 2 cells with the learned potential PET-MAD, 64 runs (170 atoms): 2,229 to 7,857 s each on 4 vCPUs (AMD EPYC, Intel Xeon).", "r²SCAN relaxation, 128 runs (170 atoms): 117 to 1,176 s each on 16 vCPUs (AMD EPYC, Intel Xeon).", "HSE06 single point, 4 runs (170 atoms): 427 to 1,407 s each on 16 vCPUs (AMD EPYC, Intel Xeon)."]}